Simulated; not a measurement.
{"formula": "NH4TlBr3", "space_group": "P1", "property": "orbital make-up of the electronic states", "method": {"name": "r²SCAN+rVV10, with Löwdin's projections of the states", "program": "our DFT code", "known_error": "In our tests on 61 crystals, our DFT code and VASP agreed within 0.05 eV on a centre and 1 point on a share nine times in ten, but another choice of orbitals often changes a share by 10 to 60% of itself, and typically moves a centre by 0.1 eV, or by 0.3 for an early metal's d and 0.7 for a metal's p."}, "notes": ["Our DFT code projects the states on free atoms' orbitals, made orthogonal by Löwdin's method, and our own script averages over energy, so counts and shares are approximate.", "A shell's centre is the mean energy of the middle 80% of its filled states, over all its element's atoms, and its marks are the means around their 10% and 90% points. Its count includes its share of the bonds, so a formally empty shell has one too.", "What a shell has below the lowest energy that is counted, as in the 2s bands of N, O and F, is left out, so its count can be short.", "Energies are from the valence-band top, and states are counted down to −12 eV, or −17 for Tl 6s. A shell may have gaps between its marks, so its centre is a mean and needn't be a level. Weight in a distant band can pull a mark far out, and the centre too.", "The shares of the highest filled and the lowest empty state are means over any states that are degenerate with them. Those within 0.3 eV can differ, since a flatter band nearby can outweigh that state.", "The rest of the states lies in shells that aren't named, such as most elements' outer s, or in no orbital, as between the atoms.", "These states are calculated without spin–orbit coupling, which would split Br 4p and Tl 6p.", "The remaining notes are on the crystal's structure and ground state.", "The gap in r²SCAN+rVV10 is typically 20 to 30% too narrow, by our tests."], "caution": "The crystal's structure or ground state is in some doubt; see the notes after the results.", "values": {"filled_shells": {"Tl 6s": {"electrons_per_atom": 1.6, "centre_eV": -4.58, "lower_mark_eV": -7.6, "upper_mark_eV": -0.9}, "Tl 6p": {"electrons_per_atom": 0.8, "centre_eV": -2.49, "lower_mark_eV": -3.4, "upper_mark_eV": -1.2}, "N 2p": {"electrons_per_atom": 4.2, "centre_eV": -8.48, "lower_mark_eV": -8.7, "upper_mark_eV": -7.8}, "H 1s": {"electrons_per_atom": 0.5, "centre_eV": -8.47, "lower_mark_eV": -8.7, "upper_mark_eV": -7.1}, "Br 4p": {"electrons_per_atom": 5.4, "centre_eV": -1.68, "lower_mark_eV": -3.4, "upper_mark_eV": -0.8}}, "shares_within_0.3_eV_of_the_valence_band_top_percent": {"Br 4p": 73, "Tl 6s": 23, "Tl 6p": 2, "the rest": 1}, "shares_within_0.3_eV_of_the_conduction_band_bottom_percent": {"Br 4p": 55, "Tl 6s": 39, "Tl 6p": 2, "the rest": 4}, "shares_of_the_highest_filled_state_percent": {"Br 4p": 74, "Tl 6s": 25, "Tl 6p": 1, "the rest": 1}, "shares_of_the_lowest_empty_state_percent": {"Br 4p": 55, "Tl 6s": 38, "Tl 6p": 3, "H 1s": 1, "the rest": 4}}, "structure": {"cell": {"a": 6.428, "b": 6.687, "c": 8.583, "alpha": 99, "beta": 99.72, "gamma": 95.68}, "sites": [["Tl", "1a", 0, 0, 0], ["Tl", "1a", 0.0072, 0.5023, 0.5217], ["N", "1a", 0.4471, 0.9813, 0.5363], ["N", "1a", 0.5141, 0.4898, 0.0176], ["H", "1a", 0.4036, 0.5362, 0.0852], ["H", "1a", 0.3383, 0.8883, 0.4451], ["H", "1a", 0.5007, 0.3317, 0.9926], ["H", "1a", 0.4336, 0.1325, 0.5323], ["H", "1a", 0.4234, 0.9531, 0.6473], ["H", "1a", 0.4878, 0.5452, -0.088], ["H", "1a", 0.665, 0.5444, 0.0788], ["H", "1a", 0.5987, 0.9538, 0.5249], ["Br", "1a", 0.1192, 0.6561, 0.2279], ["Br", "1a", 0.42, 0.4857, 0.5972], ["Br", "1a", 0.4799, 0.9724, 0.9315], ["Br", "1a", 0.7539, 0.2285, 0.3083], ["Br", "1a", 0.9377, 0.4042, 0.8064], ["Br", "1a", 0.9496, 0.8861, 0.6078]], "relaxed_in": "r²SCAN+rVV10", "starting_structure": "a calculated one from the Alexandria database"}, "ground_state": {"method": "r²SCAN+rVV10", "program": "our DFT code", "energy_above_hull_meV_per_atom": 21, "magnetic_order": "none"}, "notes_on_the_results": {"notes": ["The remaining notes are on the crystal's structure and ground state.", "The crystal's relaxation moved far from the starting structure.", "The crystal's strongest bonds, judged by their lengths, formed layers before its relaxation, and now form a three-dimensional network."]}, "run_times": {"this_property": ["Our DFT code, r²SCAN+rVV10 single point with density of states (18 atoms, 48 k-points, 567-point k-mesh for the density of states): 1.7 min on 16 vCPUs (Intel Xeon)."]}}